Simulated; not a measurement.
{"formula": "Ga7AlO12", "space_group": "P-1", "property": "point defect", "of": {"defect": "interstitial H"}, "method": {"name": "r²SCAN supercell at one k-point, searched from several starting structures in PBEsol, corrected for its size, and set against HSE06's band edges", "program": "VASP 6.6.1, with our DFT code for the band edges and the permittivity, and pydefect 0.10.1 for the correction", "known_error": "Hydrogen's levels were 0.07 eV from measured ones on average in eight semiconductors, though in wide gaps it came out deep where a shallow state is also seen; formation energies were 0.5 eV off for Schottky and Frenkel pairs, nearly all in halides, and a like calculation of neutral oxygen vacancies was 0.8 eV off."}, "notes": ["Charges from +1 to −1 were calculated, in a supercell of 120 atoms whose images lie 9.7 Å apart. There, at one mean-value k-point, away from Γ, VASP relaxed eleven defect structures with PBEsol, and then, with r²SCAN, the best at each charge that the defect held. A relaxation stops, often at its first step in the second functional, once it is predicted to gain under 4 meV more in the first or 8 meV in the second, and that gain is counted. One that runs out of steps may have up to 50 meV left. The size correction (after Kumagai and Oba) uses a static permittivity of 9.6 to 12.1 by axis.", "Only its likeliest places were calculated, so a lower one may have been missed. Only the nearest neighbours are listed, so longer bonds may be left out. HSE06 often makes so wide a gap too narrow, by a few tenths of an eV or, in the widest, by over 2 eV, so levels may lie further from one edge or both than is given, and one just inside the true gap may be missed. The edges' error also passes into the formation energies of charged states, and of those with a shallow or localised carrier.", "The remaining notes are on the crystal's structure and ground state.", "The gap in r²SCAN is typically 20 to 30% too narrow, by our tests."], "structure": {"cell": {"a": 7.48, "b": 7.593, "c": 8.363, "alpha": 72.73, "beta": 75.3, "gamma": 67.4}, "sites": [["Ga", "2i", 0.0273, 0.291, 0.2881], ["Ga", "2i", 0.0935, 0.0899, 0.7048], ["Ga", "2i", 0.1635, 0.6586, 0.0444], ["Ga", "2i", 0.2259, 0.4576, 0.4614], ["Ga", "2i", 0.2768, 0.0415, 0.0368], ["Ga", "2i", 0.3427, 0.8434, 0.4545], ["Ga", "2i", 0.4102, 0.4113, 0.7969], ["Al", "2i", 0.4709, 0.21, 0.2102], ["O", "2i", 0.0376, 0.3103, 0.5267], ["O", "2i", 0.0516, 0.276, 0.0557], ["O", "2i", 0.1235, 0.8831, 0.618], ["O", "2i", 0.1249, 0.8677, 0.1315], ["O", "2i", 0.197, 0.4721, 0.6954], ["O", "2i", 0.2207, 0.4358, 0.2195], ["O", "2i", 0.2924, 0.0622, 0.2753], ["O", "2i", 0.3099, 0.0189, 0.8047], ["O", "2i", 0.3752, 0.6338, 0.3697], ["O", "2i", 0.3802, 0.6229, 0.878], ["O", "2i", 0.4496, 0.2231, 0.4359], ["O", "2i", 0.4619, 0.1936, 0.9779]], "relaxed_in": "r²SCAN", "starting_structure": "an ordered model of a disordered alloy, made by putting other elements into a structure from the Materials Project or the Crystallography Open Database and relaxing it with the learned potential PET-OMat"}, "values": {"host_band_gap_eV": 4.38, "stable_charges": [1, -1], "transition_levels": [{"charges": "+1/-1", "above_valence_band_eV": 4.21, "below_conduction_band_eV": 0.17}], "formation_energy_with_fermi_level_at_valence_band_top_eV": {"+1": -2.08, "-1": 6.35}, "formation_energy_with_fermi_level_in_mid_gap_eV": 0.11, "growth_for_these_energies": {"favours_the_defect": "most", "chemical_potentials_from_elements_at_0_K_eV": {"H": -0.71}, "in_equilibrium_with": ["H₂ gas at 1000 K and 1 bar"]}}, "ground_state": {"method": "r²SCAN", "program": "our DFT code", "energy_above_hull_meV_per_atom": 2, "magnetic_order": "none"}, "notes_on_the_results": {"notes": ["Aligned by the mean electrostatic potential, HSE06's valence-band top lies 0.85 eV below r²SCAN's, and its conduction-band bottom 0.31 eV above r²SCAN's, whose gap is 3.21 eV with the supercell's settings. Unless it is said below, a deep level stays put while those edges move, so its depth changes by that edge's shift.", "The level (+1/−1) takes more than one electron at once (negative U), and there the charge 0 lies 0.13 eV higher by a hydrogen-like estimate.", "At a charge of +1, it has 1 O at 0.97 Å. At a charge of −1, it has 2 Ga at 1.64 Å.", "H₂ is taken as no richer than at 1000 K and 1 bar, and all else is at 0 K. Steam and hydrogen's other gaseous compounds are counted only as solids at 0 K, so in a crystal that hydrogen reduces easily the true formation energy is higher. With the Fermi level less than 2.08 eV above the valence-band top its energy is below zero, so it would form until it had pushed the Fermi level back."]}, "run_times": {"this_property": ["Our DFT code, r²SCAN single point (40 atoms, 3×3×3 k-mesh): 16 s on 4 vCPUs (AMD EPYC 9R45).", "Our DFT code, HSE06 single point with band energies (40 atoms, 18 k-points, bands at 1 k-point): 4.1 min on 16 vCPUs (AMD EPYC).", "Our DFT code, r²SCAN single point with band energies (40 atoms, 48 k-points, bands at 4 k-points): 19 s on 16 vCPUs (AMD EPYC).", "Our DFT code, r²SCAN DFPT Γ-point phonons, permittivity and Born charges with their ground state (40 atoms, 3×3×3 k-mesh, further k-points of its own for the field's response): 4.3 min on 16 vCPUs (AMD EPYC).", "pydefect, finite-size charge corrections, 11 runs: 2 to 3 s each on 4 vCPUs (AMD EPYC), summing to 25 s.", "Its runs, timed or not, include those on the perfect crystal, and any on an element, but not those behind its hull of competing phases."]}}